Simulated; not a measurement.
{"formula": "La2Ta2O7F2", "space_group": "C2/m", "property": "large polarons", "method": {"name": "r²SCAN, by Fröhlich's model and Feynman's solution of it, from the band masses, the Born charges and the vibrations at Γ", "program": "dft", "known_error": "In our tests on six simple semiconductors and halides, the electrons' coupling lay within 20% of the value that follows from measurements in five (listed by Devreese, arXiv:cond-mat/0004497) and was half of it in CuCl (whose measured phonon we took from memory), and holes, edges of d or f bands and compounds of Pb, Bi or Po weren't tested."}, "notes": ["Spin–orbit coupling is left out. Where an edge is made of the levels of Ta, other than s levels, it can change that carrier's mass severalfold, and the other values change with the mass.", "Masses are in electron masses, at the polar phonons' energy from each band edge, and α is the Fröhlich coupling. The model leaves out short-range forces, which can trap a carrier whatever its α.", "Here k is in the reciprocal vectors of the cell that is given.", "The remaining notes are on the crystal's structure and ground state.", "In a wide-gap oxide of Ti, V, Nb, Ta, Mo or W, the gap in r²SCAN is typically 0 to 15% below the measured edge of absorption, by our tests."], "values": {"electron_frohlich_coupling": 5.24, "electron_polaron_binding_meV": 409, "electron_polaron_mass_m_e": null, "hole_frohlich_coupling": null, "hole_polaron_binding_meV": null, "hole_polaron_mass_m_e": null, "mean_longitudinal_polar_phonon_meV": 73}, "structure": {"cell": {"a": 15.532, "b": 3.915, "c": 6.719, "beta": 114.54}, "sites": [["La", "4i", 0.2991, 0, 0.3013], ["Ta", "4i", 0.0377, 0, 0.3073], ["O", "2a", 0, 0, 0], ["O", "4i", 0.0823, 0, 0.6634], ["O", "4i", 0.1757, 0, 0.4279], ["O", "4i", 0.4531, 0, 0.6588], ["F", "4i", 0.2884, 0, 0.9193]], "relaxed_in": "r²SCAN", "starting_structure": "a guess, made by putting other elements into another crystal's structure, and relaxing or resizing it with learned potentials"}, "ground_state": {"method": "r²SCAN", "program": "dft", "energy_above_hull_meV_per_atom": 0, "magnetic_order": "none"}, "notes_on_the_results": {"notes": ["ε∞ is 4.07 and ε₀ is 27.5, and 1/ε∞ − 1/ε₀, as a mean over directions, is 0.205. The longitudinal polar modes that screen most lie between 42 and 114 meV.", "Electrons, at the zone-boundary point k = (1, 0, −0.5): the conductivity mass is 3.0, and α uses ⟨√m⟩² = 3.4. Summed over the polar modes, α is 5.24, and with a mean phonon of 72 meV the length √(ħ/2mω) is 4.0 Å. The polaron is bound by 409 meV, and its mass is 18. With the band's anisotropy, the coupling adds to the polaron's mass, to first order, as α = 6.63 would in a round band. By direction and band, the masses run from about 1.5 to 11 or more, so one mass stands for them only roughly. The polaron's mass counts as no value, since at so strong a coupling it rises steeply with any error in α, and the carrier may trap itself. Many carriers would lie further from the edge than the band was followed, so the conductivity mass and the polaron's mass are rough.", "Holes, at a point near k = (0, 0.47, 0): the conductivity mass is 2.6, and α uses ⟨√m⟩² = 3.2. Summed over the polar modes, α is 5.10, and with a mean phonon of 72 meV the length √(ħ/2mω) is 4.1 Å. The polaron is bound by 397 meV, and its mass is 18. With the band's anisotropy, the coupling adds to the polaron's mass, to first order, as α = 7.13 would in a round band. By direction and band, the masses run from about 1.1 to 22 or more, so one mass stands for them only roughly. The polaron's mass is unsure, since at so strong a coupling it rises steeply with any error in α, and the carrier may trap itself. Many carriers would lie further from the edge than the band was followed, so the conductivity mass and the polaron's mass are rough. None of these numbers for the holes counts as a value, since in some directions their band turns back short of the energy at which its mass is fitted, so that the fitted masses jump from one direction to the next.", "Each band within 0.12 eV of an edge is calculated out to 0.4 Å⁻¹ from it, and interpolated smoothly between the calculated directions. The conductivity mass is from the carriers' mean squared speed in those bands, by Boltzmann's weights. Their kT is set to two fifths of the phonons' energy, so that a parabolic band's current would be carried at that energy.", "For the coupling and the range of masses, a band is taken as a parabola in each direction, which understates α and the polaron's mass where it flattens further out. Where it doesn't reach the phonons' energy, the parabola is fitted where it comes nearest to that, and is rough. In the coupling, a split-off band counts by its Boltzmann factor at 300 K, or is left out if it's over 0.04 eV away and flat in some direction. A polaron's mass is the conductivity mass times the factor that Feynman's whole solution gives for the ellipsoid that best fits its band."]}, "run_times": {"this_property": ["r²SCAN DFPT Γ-point phonons, permittivity and Born charges with their ground state (13 atoms, 48 k-points, further k-points of its own for the field's response): 29 s on 16 vCPUs (AMD EPYC).", "r²SCAN single point with band energies, 2 runs (13 atoms, 48 k-points): 9 s (bands at 197 k-points) and 10 s (bands at 105 k-points) on 16 vCPUs (AMD EPYC).", "r²SCAN single point with band energies (13 atoms, 48 k-points, bands at 1 k-point): 8 s on 4 vCPUs (AMD EPYC).", "Together these used 13 vCPU-minutes."]}}